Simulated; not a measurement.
{"formula": "CeHgBr6", "space_group": "P-31m", "property": "relaxed structure and formation energy", "method": {"name": "r²SCAN+rVV10", "program": "dft", "known_error": "On crystals of molecules or chains in our tests, it missed measured formation enthalpies by 0.07 eV per atom and volumes by 3% on average. Its competing phases and elements may have used any of our builds. Put on one zero, their energies agreed within 0.13 meV per atom in nine of ten, but about one magnetic run in fifty ended in another state."}, "notes": ["A learned potential took the relaxation's first steps, and DFT finished it. No distortion of lower symmetry was looked for, except any that an order of spins or orbitals brings, so the crystal may be unstable against one.", "The values with spin–orbit coupling rest on a further run, with no atom moved. All the others leave it out.", "The hull is built from a list of measured and predicted phases of these elements, in the same method. Most of those were relaxed by a learned potential and then loosely by DFT, which in a few left the potential's cell as it was.", "The formation energy is relative to fcc Ce, solid Hg and solid Br₂.", "Our list of phases has no other structure of this formula, so none was compared.", "r²SCAN leaves the 4f electron of trivalent Ce at the Fermi level, which can make an insulator a metal. A partly filled 4f shell has several states in r²SCAN, and a calculation can end in one that is up to 0.1 eV per atom above the lowest.", "The gap of a halide in r²SCAN+rVV10 is typically 25 to 35% too narrow, by our tests.", "With spin–orbit coupling a gap in r²SCAN+rVV10 is usually too narrow, so it needn't be nearer the real one than the gap without."], "caution": "Some of these results are doubtful; see the notes after them.", "values": {"formation_energy_eV_per_atom": -1.242, "energy_above_hull_meV_per_atom": 57, "cohesive_energy_eV_per_atom": 2.99, "band_gap_eV": 1.22, "gap_is_direct": false, "least_direct_gap_eV": 1.23, "density_g_per_cm3": 5.08, "volume_Å3_per_atom": 33.48, "magnetic_order": "none", "formation_energy_with_spin_orbit_eV_per_atom": -1.243, "band_gap_with_spin_orbit_eV": 1.07, "least_direct_gap_with_spin_orbit_eV": 1.07, "dimensions_of_bonding": 1, "is_polar": false, "nearest_neighbours_Å": {"Ce–Br": 2.8, "Hg–Br": 2.82}, "neighbours": {"Ce": "6 Br at 2.80 Å and 2 Hg at 3.45 Å [CeBr₆ octahedron, angles 87 to 93°]", "Hg": "6 Br at 2.82 Å and 2 Ce at 3.45 Å [HgBr₆ octahedron, angles 86 to 94°]", "Br": "1 Ce at 2.80 Å and 1 Hg at 2.82 Å"}, "lowest_mixture_of_other_formulas": [{"formula": "CeBr4", "space_group": "I4_1/a", "share_of_atoms": 0.625, "formation_energy_eV_per_atom": -1.754, "structure_is_by_analogy": true}, {"formula": "HgBr2", "space_group": "Cmc2_1", "share_of_atoms": 0.375, "formation_energy_eV_per_atom": -0.542, "structure_is_from": "the Materials Project"}], "energy_above_that_mixture_meV_per_atom": 57}, "structure": {"cell": {"a": 6.7, "c": 6.891}, "sites": [["Ce", "1a", 0, 0, 0], ["Hg", "1b", 0, 0, 0.5], ["Br", "6k", 0.3314, 0, 0.2469]], "relaxed_in": "r²SCAN+rVV10", "before_relaxation": {"source": "a calculated one from the Alexandria database", "space_group": "C2/m", "cell": {"a": 7.314, "b": 12.654, "c": 7.044, "beta": 90.62}, "sites": [["Ce", "2a", 0, 0, 0], ["Hg", "2c", 0, 0, 0.5], ["Br", "4i", 0.3049, 0, 0.7597], ["Br", "8j", 0.1523, 0.1526, 0.2455]]}}, "notes_on_the_results": {"notes": ["The crystal's relaxation began in space group C2/m with 8 atoms in the primitive cell, and ended within 0.03 Å of the higher symmetry of space group P-31m.", "Through its 6 Br, Ce shares faces with 2 Hg. Through its 6 Br, Hg shares faces with 2 Ce.", "The strongest bonds, judged by their lengths, form chains, and the shortest contact between those is Br–Br at 3.88 Å.", "No moments survive from a start with parallel spins.", "The band gap is indirect, from a point near k = (0.22, −0.11, 0.17) to a point near k = (0.33, 0.33, 0.28). The least direct gap lies at K. Here k is in the reciprocal axes of the conventional cell.", "Its Ce comes out tetravalent, with no moment, which is doubtful in a compound without N, O, F or Cl: in our tests Ce was trivalent in all 30 such compounds that had a gap and a measured structure, though most of their formulas ask for that. So the real crystal, if it exists, may have moments on Ce, and then a narrower gap or none, whatever the method's usual error."]}, "run_times": {"relaxation_and_ground_state": ["The learned potential PET-MAD, first guess at the structure, which DFT may not use (8 atoms): 9 s on 4 vCPUs (AMD EPYC).", "r²SCAN+rVV10 single point, 2 runs (8 atoms): 8 s (3×3×3 k-mesh) and 19 s (36 k-points, spin-polarised) on 4 vCPUs (Intel Xeon).", "r²SCAN+rVV10 relaxation (8 atoms, 36 k-points, 8 steps): 32 s on 4 vCPUs (Intel Xeon).", "r²SCAN+rVV10 relaxation (8 atoms, 144 k-points, 2 steps): 12 s on 16 vCPUs (Intel Xeon).", "r²SCAN+rVV10 single point with band energies (8 atoms, 36 k-points, bands at 80 k-points): 6 s on 16 vCPUs (Intel Xeon).", "r²SCAN+rVV10 single point with band energies (8 atoms, 36 k-points, bands at 51 k-points): 20 s on 4 vCPUs (Intel Xeon).", "r²SCAN+rVV10+SOC single point with band energies, 2 runs (8 atoms, 3×3×3 k-mesh): 5 s (with a search for the band edges over many further k-points) and 10 s (bands at 13 k-points) on 16 vCPUs (Intel Xeon).", "Together these used 15 vCPU-minutes."]}}